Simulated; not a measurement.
{"property": "migration barrier of a dopant or an impurity", "host": "Pt", "host_structure": "fcc", "guest": "In", "defect": "In on a site of Pt, paired with a vacancy of Pt", "definition": "The highest point of the lowest path that was found on which the guest can travel without end in at least one direction, counted from the defect's lowest form (a form is a relaxed local minimum). As for diffusion in equilibrium, the path needn't pass through that form, though a guest that starts there has to get out of it first. Only paths on which the vacancy stays within 4.0 Å of the guest's site count, so the path has any way that the vacancy needs round the guest as well as their exchange. It leaves out the energy to form the vacancy.", "method": "Plane-wave PAW DFT in our DFT code, on the host's r²SCAN lattice, with the supercell fixed and all atoms free. Forms were relaxed from many starts and joined by climbing-image elastic bands, in r²SCAN at 420 eV, in 108 sites with 2×2×2 k-points. In all it took 7 relaxations and 8 bands in r²SCAN. r²SCAN's barrier is from single points on the deciding structures, at 520 eV with 4×4×4 k-points. It has no spin polarisation. There is no zero-point, thermal, spin–orbit or added dispersion term.", "known_errors": "r²SCAN missed 10 measured activation energies of solutes in Cu and Al by 0.23 eV on average (at worst 0.56 too low). No other host was checked. The search can miss a lower form or path. A second one, with other random starts and twice the effort, moved 3 of 97 barriers by over 0.1 eV. VASP, on the same structures, came within 0.02 eV of 18 r²SCAN barriers of closed-shell defects in hosts with a gap, on average, and 0.11 at worst.", "migration_barrier_eV": {"r2SCAN": 1.18}, "r2SCAN_barrier_is_for_travel": "in all three dimensions", "highest_hop_in_which_the_guest_moves": {"top_over_the_lowest_form_eV": {"r2SCAN": 0.64}, "top_over_its_own_lower_end_in_r2SCAN_as_relaxed_eV": 0.71}, "diffusion_by_thermal_vacancies": {"about": "The activation energy is the formation energy, less the binding (positive if they attract), plus the migration barrier, all in r²SCAN.", "r2SCAN_vacancy_formation_eV": 0.58, "r2SCAN_binding_of_the_lowest_pair_eV": 0.06, "r2SCAN_activation_energy_eV": 1.69}, "directions": {"about": "These are r²SCAN's as relaxed, and those by extent count from form A. Directions and planes are in the conventional cell, and stand for their equivalents, which together may span more dimensions than one path does. All but the lowest had a lighter search, and so are upper bounds.", "r2SCAN_barriers_by_extent_of_travel_eV": {"in all three dimensions": 1.4}}, "path": {"about": "Structures and energies here are r²SCAN's as relaxed, before the final single points, and energies count from form A. A letter stands for all of a form's copies by symmetry, and a hop may be taken either way. Up to five of the lowest forms are listed, with those on the path. Other atoms than those named may lie well off their sites.", "forms": {"A": {"r2SCAN_energy_eV": 0.0, "is": "In on a site of Pt, with a site of Pt empty 2.8 Å from its own. Nearest to the guest are 11 Pt at 2.72 to 2.90 Å."}, "B": {"r2SCAN_energy_eV": 0.15, "is": "In on a site of Pt, with a site of Pt empty 3.9 Å from its own. Nearest to the guest are 12 Pt at 2.78 to 2.80 Å."}}, "hops": [{"hop": 1, "between": ["A", "B"], "largest_moves": "Pt by 2.6 Å", "r2SCAN_energies_along_it_eV": [0.0, 0.32, 1.09, 1.4, 1.15, 0.45, 0.15], "is_the_highest": true}, {"hop": 2, "between": ["A", "A"], "largest_moves": "In by 2.5 Å", "r2SCAN_energies_along_it_eV": [0.0, 0.18, 0.57, 0.71, 0.55, 0.17, 0.0]}], "a_sequence_of_hops_that_repeats": [1, 1, 2], "at_the_highest_saddle": "Nearest to the guest are 12 Pt at 2.72 to 2.91 Å."}, "r2SCAN_as_relaxed_by_sites_in_the_supercell_eV": {"108": 1.4}, "structures": {"about": "The cells are the host's r²SCAN ones. The atoms are those within 4.5 Å of the guest, in Å from it, as r²SCAN relaxed them. The saddle needn't lie beside the lowest form.", "space_group": "Fm-3m (225)", "conventional_cell_ang": [[3.94, 0.0, 0.0], [0.0, 3.94, 0.0], [0.0, 0.0, 3.94]], "supercell_ang": [[0.0, 0.0, 11.82], [11.82, 0.0, 0.0], [0.0, 11.82, 0.0]], "lowest_form": ["In 0.00 0.00 0.00", "Pt 1.87 -0.07 -1.97", "Pt 1.87 -0.07 1.97", "Pt -0.07 1.87 -1.97", "Pt -0.07 1.87 1.97", "Pt -2.06 1.87 0.00", "Pt 1.87 -2.06 0.00", "Pt -0.09 -2.06 1.97", "Pt -0.09 -2.06 -1.97", "Pt -2.06 -0.09 -1.97", "Pt -2.06 -0.09 1.97", "Pt -2.05 -2.05 0.00", "Pt 3.78 -0.05 0.00", "Pt -0.05 3.78 0.00", "Pt -0.10 -0.10 -3.95", "Pt -0.10 -0.10 3.95", "Pt -0.10 -4.04 0.00", "Pt -4.05 -0.10 0.00"], "highest_saddle": ["In 0.00 0.00 0.00", "Pt 1.84 -0.09 2.00", "Pt 1.84 -0.09 -2.00", "Pt -1.94 1.93 0.00", "Pt 1.84 -2.07 0.00", "Pt -0.14 1.83 2.15", "Pt -0.14 1.83 -2.15", "Pt -2.07 -0.10 -1.96", "Pt -2.07 -0.10 1.96", "Pt -0.11 -2.08 -1.97", "Pt -0.11 -2.08 1.97", "Pt -2.05 -2.07 0.00", "Pt 0.90 2.77 0.00", "Pt 3.73 -0.05 0.00", "Pt -0.13 -0.17 -4.00", "Pt -0.13 -0.17 4.00", "Pt -4.04 -0.08 0.00", "Pt -0.10 -4.09 0.00"]}, "warnings_in_any_run_including_those_set_aside": {"cutoff_below_recommended": "The cutoff of 420 eV is below the recommended 500 eV."}, "run_times": ["a stretch of the search, which is many r²SCAN relaxations and elastic bands, in our DFT code, 2 runs (107 atoms): 985 to 6,003 s each on 16 vCPUs (AMD EPYC).", "r²SCAN single point, at the higher cutoff and on the finer mesh, in our DFT code, 4 runs (107 atoms): 528 to 671 s each on 16 vCPUs (AMD EPYC).", "r²SCAN relaxation and single point of a cell without the pair, in our DFT code, 3 runs (107 to 108 atoms): 673 to 891 s each on 16 vCPUs (AMD EPYC)."]}